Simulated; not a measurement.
{"title": "I• breaking the Si–Si back bond of (*Si)₂SiI₂, on Si(111), with one H on each top Si atom (after 1 HI)", "sort": "a radical's attack on a back bond", "process": "chemical etching, by neutral molecules or atoms in a vacuum, with no ions, light or solvent", "equation": "(*Si)₂SiI₂ + I(g) → (*Si)SiI₃ + *Si•", "notation": "A star marks an atom that is bound to the rest of the solid, a dot a dangling bond, and (g) one molecule or atom in the gas.", "surface": "Si(111), with one H on each top Si atom. On the reacting Si atom, I took the place of H. The surface had already been through (*Si)₃SiI + HI(g) → (*Si)₂SiI₂ + *SiH. Each earlier step gave the lowest such product that a search found, whatever its barrier.", "molecules": ["I, iodine atom"], "series": [{"series": "A radical breaks one of a surface atom's bonds (the etchant: I; the atom's end groups: I₂; the atom's bonds to the solid: 2; the atom that the radical attacks: the reacting one; the earlier steps: 1 × HI; the kind of bond: one to the solid)", "what_changes": "the surface and its site, and where an atom has unlike bonds the one that breaks", "here": "Si(111), with one H on each top Si atom; site 1; (*Si)₂SiI₂; bond to *Si (a back bond)"}, {"series": "A radical breaks one of a surface atom's bonds (the etchant: I; the surface: Si(111), with one H on each top Si atom; the site: 1; the atom's end groups at first: I; the atom that the radical attacks: the reacting one; the kind of bond: one to the solid; the earlier steps' gas: HI)", "what_changes": "the number of earlier steps on that atom", "here": "1, (*Si)₂SiI₂, bond to *Si (a back bond)"}, {"series": "A radical breaks one of a surface atom's bonds (the etchant: X; the surface: Si(111), with one H on each top Si atom; the site: 1; the bond: to *Si (a back bond); the atom's end groups: X₂; the atom's bonds to the solid: 2; the atom that the radical attacks: the reacting one; the earlier steps: 1 × HX)", "what_changes": "the halogen X", "here": "I"}], "method": {"slab": "The slab was cut from the bulk crystal, with 3 bilayers and an H-capped back. The lowest bilayer and its H are held. For this record DFT relaxed all but the 27 held atoms of the slab's 74 (Si₅₄H₁₈I₂), in a periodic cell of 11.53 by 11.53 Å at 120° (1.15 nm²) that is 27.5 Å high.", "dft": "Plane-wave PAW DFT, with a cutoff of 510 eV (around which the plane waves fade out), a 2×2 mesh of k-points shifted from Γ by 0.5 and 0.5 of a step, Gaussian smearing of 0.01 eV and a dipole correction. Each gas is one molecule in a box, at the same cutoff. Structures were converged on r²SCAN+rVV10's own forces, to 0.03 eV/Å unless a doubt says otherwise, by our optimiser, in which a learned potential only chooses the next point. Each energy is then a single point with a search for lower electronic states, magnetic ones included. The values in HSE06-D3(BJ), rev-vdW-DF2 and RPBE are such single points on r²SCAN+rVV10's structures, and not those methods' own minima or saddles. RPBE has no dispersion term, so can put a state that dispersion binds, as it does a large adsorbed molecule, far too high.", "search": "Paths were searched with the potential PET-MAD (PET-MAD-S 1.6, learned from r²SCAN without spin), with D3(BJ) added. From 2 choices of reacting atoms it relaxed 102 poses with the bonds half made, tried to climb from 8 of them to saddles, and drove the bonds from 10 other starts, and found 12 paths, repeats included. 4 of the lowest paths were then tried in DFT. The record gives one that runs downhill from the gas if there is one, and otherwise the lowest, preferring those without side reactions. Each saddle has a negative curvature in DFT, and was followed down on both sides. A lower path, or another reaction altogether, may exist. Any barrier between the gas and the path's start wasn't searched for in DFT. Beside those counts, a second search from 27 new starts, with another learned potential, offered DFT one further path. The path that is given came from it. Paths that begin after some other reaction were refused. That was so for 2 of the first search's tries, so another reaction may come first. The lowest product was also sought by a second search, from new starts. Products with no other broken bond were also sought from every side of the bond. In a further try DFT led the etchant to the bond along 5 open lines, which PET-MAD had helped to choose. On a line, one of the etchant's atoms was held near points 0.2 Å apart while the rest relaxed roughly, and was then let go. Saddles were sought freely from the humps of any line that ended as asked. Of 5 starts, none gave the step's new bonds with no other change, and 1 took the etchant to another atom or bond. The adsorbed complex was relaxed from a minimum that this try or an earlier search had met.", "clusters": "A value “on a cluster” is the slab's in HSE06-D3(BJ), plus the named method's less HSE06-D3(BJ)'s on H12I3Si6, which is cut from each structure around the reacting atoms, with H on its 10 cut bonds. A gas is its own cluster. Those runs are the DFT code's, all-electron and scalar-relativistic, with the functionals in x2c-TZVPPall with added diffuse functions, and with no counterpoise correction. CCSD(T) is on restricted Hartree–Fock orbitals, with a frozen core and frozen natural orbitals, in x2c-TZVPPall, and MP2 adds the step to x2c-QZVPPall with diffuse functions, without extrapolating. Whatever the cluster leaves out, such as most of a molecule's binding by dispersion, stays the hybrid's. As a test of the cut, the change from r²SCAN+rVV10 to HSE06-D3(BJ) in the reaction energy differs by 0.05 eV between cluster and slab, or 13% of that value.", "zero_point_terms": "They are harmonic, from the vibrations of 11 atoms at and around the reacting bonds, with all the others held.", "warnings": "The optimiser's points go through the program's interface for dynamics, which can warn of a trajectory's energy whenever the search jumps to an unrelated structure. A real change of electronic state at a given structure shows against its single point, and is then listed as a doubt."}, "known_errors": ["For five abstractions of H from silanes and germane by H or Br atoms in the gas, whose measured activation energies are 0.03 to 0.22 eV, r²SCAN+rVV10 and HSE06-D3(BJ) gave no barrier, and CCSD(T) on r²SCAN+rVV10's paths was 67% too low, so all missed our mark. The highest step of one atom's removal didn't predict the measured activation energies of eight whole etches of Si and SiO₂, and missed our mark. Three of those, all by halogens or their atoms, had a stage for which no path to a stable product was found, and the other five were off by 0.8 eV on average (about 80%).", "In a random 44 steps with a whole barrier, a harder search from another seed moved that by a mean 0.04 eV (3%), and lowered no highest saddle by over 0.05 eV, but in two it found only a barrier 0.3 or 0.5 eV (5 or 48%) higher. Of eight with a partial or stray path, it lowered one by 1.05 eV (75% of those barriers' mean). Of 11 with no barrier, it gave a saddle in one. ", "Energies are electronic ones, extrapolated to no smearing, with no zero-point, thermal or entropy terms and no spin–orbit coupling. They hold for this slab and coverage, and the slab's size wasn't varied for this case.", "A surface that earlier steps prepared may not be in its lowest form. ", "A radical's barrier depends on the side from which it comes, and even a harder search can miss the best side. "], "doubts": ["Semilocal DFT spreads an unpaired electron too widely, which usually lowers a radical's barriers, and can remove them.", "Spin–orbit coupling is left out. It lowers a free halogen atom more than a bound one, so energies from the gas are too low, slightly for Cl and most for I.", "Some of these results are doubtful; see the notes after them."], "reacting_bonds": {"mechanism_searched": "The radical binds to the reacting Si atom, and the bond parts. An attack on the bond's other atom is another step.", "site_and_mechanism": "directly", "bonds_to_form": ["Si46–I75"], "bonds_to_break": ["Si46–Si45"]}, "outcome": "One saddle was found on the path.", "values": [{"quantity": "barrier", "definition": "The energy of the saddle less that of the adsorbed complex. The path itself starts 0.16 eV above the latter, and no barrier between those two was calculated.", "eV": {"r²SCAN+rVV10": 0.73, "CCSD(T) on a cluster": null, "HSE06-D3(BJ)": 0.91, "rev-vdW-DF2": 0.53, "RPBE": 0.79, "ωB97M-V on a cluster": null}, "agreement": "The slab's 3 methods with dispersion span 0.38 eV, or 52% of r²SCAN+rVV10's value.", "zero_point_term_to_add_eV": {"r²SCAN+rVV10": -0.02}}, {"quantity": "saddle's energy from the gas", "definition": "The energy of the saddle less that of the reactants apart. It's negative where the saddle lies below the gas's level.", "eV": {"r²SCAN+rVV10": 0.09, "CCSD(T) on a cluster": null, "HSE06-D3(BJ)": 0.22, "rev-vdW-DF2": -0.16, "RPBE": 0.51, "ωB97M-V on a cluster": null}, "agreement": "The slab's 3 methods with dispersion disagree on the sign, and span 0.38 eV. RPBE, without dispersion, has the same sign as r²SCAN+rVV10.", "zero_point_term_to_add_eV": {"r²SCAN+rVV10": -0.02}}, {"quantity": "reverse barrier", "definition": "The energy of the saddle less that of the path's end.", "eV": {"r²SCAN+rVV10": 0.5, "CCSD(T) on a cluster": null, "HSE06-D3(BJ)": 0.66, "rev-vdW-DF2": 0.33, "RPBE": 0.6, "ωB97M-V on a cluster": null}, "agreement": "The slab's 3 methods with dispersion span 0.33 eV, or 66% of r²SCAN+rVV10's value.", "zero_point_term_to_add_eV": {"r²SCAN+rVV10": -0.01}}, {"quantity": "adsorption energy", "definition": "The energy of the adsorbed complex less that of the reactants apart. It's negative where the gas binds, before it reacts. Only places near the reacting sites were searched.", "eV": {"r²SCAN+rVV10": -0.64, "CCSD(T) on a cluster": -0.46, "HSE06-D3(BJ)": -0.69, "rev-vdW-DF2": -0.7, "RPBE": -0.28, "ωB97M-V on a cluster": -0.5}, "agreement": "The slab's 3 methods with dispersion agree on the sign, and span 0.06 eV, or 9% of r²SCAN+rVV10's value. RPBE, without dispersion, has the same sign as r²SCAN+rVV10.", "zero_point_term_to_add_eV": {"r²SCAN+rVV10": 0.01}}, {"quantity": "reaction energy", "definition": "The energy of the path's end less that of the reactants apart. It's negative where the step releases energy. The product is the minimum in which this path ends, and may not be the lowest.", "eV": {"r²SCAN+rVV10": -0.41, "CCSD(T) on a cluster": -0.23, "HSE06-D3(BJ)": -0.44, "rev-vdW-DF2": -0.49, "RPBE": -0.08, "ωB97M-V on a cluster": -0.24}, "agreement": "The slab's 3 methods with dispersion agree on the sign, and span 0.08 eV, or 20% of r²SCAN+rVV10's value. RPBE, without dispersion, has the same sign as r²SCAN+rVV10.", "zero_point_term_to_add_eV": {"r²SCAN+rVV10": 0.0}}], "notes": ["A separate search over sites and conformers found no product of this equation alone that lies more than 0.05 eV below this path's.", "CCSD(T) on a cluster gave no energy for the saddle. A closed shell or a doublet on the cluster can't stand for the slab's spin.", "HSE06-D3(BJ)'s values, and those on a cluster that build on them, are less sure, since the program warned of the path's end (dispersion reference change).", "ωB97M-V on a cluster gave no energy for the saddle. A closed shell or a doublet on the cluster can't stand for the slab's spin."], "states": {"about": "All of these are r²SCAN+rVV10's, unless a key names another method. An atom's number is its place in the cell, and a bonded neighbour is any atom within about 1.3 times the sum of the covalent radii, which at a saddle can be a mere contact. Energies count from the surface before the step, with any arriving gas far away. An imaginary wavenumber is from DFT's curvature along a direction that the optimiser's model gave, so its size is a lower limit. Stiff vibrations are the harmonic ones above 1300 cm⁻¹, of the atoms around the reacting bonds alone. Bader's charges are left out where their basins were doubtful, and on a slab with covalent bonds between like atoms, where their signs can mislead. Löwdin's are on another scale, and are too positive by the electrons that their orbitals miss, as their mean shows. Atoms' moments are Hirshfeld's. A slab's gap and edges are those of the whole thin slab at its k-points, surface states and underside included, so they aren't the material's own. Those points omit Γ, so they can overstate even the slab's gap, and serve only to compare states. The dipole is the whole cell's, and is positive where its positive end is on top.", "in_order": [{"state": "the surface before the step", "is": "a minimum", "lengths_Å": {"Si46–Si45": 2.4}, "stiff_vibrations_per_cm": [2155, 2199], "bonded_neighbours_Å": {"Si45": "Si54 2.34, Si48 2.35, Si46 2.40, Si30 2.42", "Si46": "Si45 2.40, Si43 2.40, I73 2.50, I72 2.55"}, "loewdin_charges_e": {"Si45": 0.01, "Si46": 0.3, "mean of all atoms": 0.04}, "gap_eV": {"r²SCAN+rVV10": 1.46, "HSE06-D3(BJ)": 1.89}, "band_edges_from_the_vacuum_eV": {"r²SCAN+rVV10": {"highest_filled": -5.35, "lowest_empty": -3.89}, "HSE06-D3(BJ)": {"highest_filled": -5.6, "lowest_empty": -3.72}}, "dipole_e_Å": -0.18}, {"state": "the arriving gas", "is": "an atom of I", "bonded_neighbours_Å": {"I75": "none"}, "loewdin_charges_e": {"I75": 0.01, "mean of all atoms": 0.01}, "moments_muB": {"molecule": 1.0, "I75": 1.0}}, {"state": "the adsorbed complex", "is": "a minimum off the path, the lowest that was found with the gas whole, which may lie at another site", "energy_eV": -0.64, "lengths_Å": {"I75–I72": 3.21, "I75–H71": 3.11}, "stiff_vibrations_per_cm": [2183, 2209], "bonded_neighbours_Å": {"H71": "Si54 1.48", "I72": "Si46 2.63, I75 3.21", "I75": "I72 3.21"}, "loewdin_charges_e": {"H71": -0.04, "I72": 0.07, "I75": -0.26, "mean of all atoms": 0.04}, "moments_muB": {"cell": 1.0, "I75": 0.64, "I72": 0.29}, "gap_eV": {"r²SCAN+rVV10": 0.87, "HSE06-D3(BJ)": 1.33}, "dipole_e_Å": -0.5, "other_bonds_since_the_reactants": "I72–I75 formed"}, {"state": "the path's start", "is": "a minimum", "energy_eV": -0.48, "lengths_Å": {"Si46–I75": 5.34, "Si46–Si45": 2.4}, "other_bonds_since_the_reactants": "H65–I75 formed"}, {"state": "the saddle", "is": "a saddle", "energy_eV": 0.09, "lengths_Å": {"Si46–I75": 2.96, "Si46–Si45": 2.49}, "angles_deg": {"Si45–Si46–I75": 83}, "imaginary_wavenumber_per_cm": 38, "stiff_vibrations_per_cm": [2179, 2206], "bonded_neighbours_Å": {"Si45": "Si54 2.35, Si48 2.36, Si30 2.44, Si46 2.49", "Si46": "Si43 2.47, Si45 2.49, I72 2.55, I73 2.60, I75 2.96", "I75": "Si46 2.96"}, "loewdin_charges_e": {"Si45": 0.03, "Si46": 0.31, "I75": -0.21, "mean of all atoms": 0.04}, "gap_eV": {"r²SCAN+rVV10": 0.0, "HSE06-D3(BJ)": 0.0}, "dipole_e_Å": -0.55}, {"state": "the path's end", "is": "a minimum", "energy_eV": -0.41, "lengths_Å": {"Si46–I75": 2.48, "Si46–Si45": 3.99}, "stiff_vibrations_per_cm": [2169, 2175], "bonded_neighbours_Å": {"Si45": "Si54 2.33, Si48 2.33, Si30 2.33", "Si46": "I75 2.48, I72 2.49, I73 2.49, Si43 2.57", "I75": "Si46 2.48"}, "loewdin_charges_e": {"Si45": 0.0, "Si46": 0.35, "I75": -0.02, "mean of all atoms": 0.04}, "moments_muB": {"cell": 1.0, "Si45": 0.49}, "gap_eV": {"r²SCAN+rVV10": 0.64, "HSE06-D3(BJ)": 0.95}, "dipole_e_Å": -0.19}]}, "structures": {"about": "Positions in Å of the reacting groups and the atoms that hold them, with the vacuum along +z. The minima and saddles are r²SCAN+rVV10's. The slab is periodic in its plane, so two bonded atoms may be printed a cell apart.", "the path's start": "Si30 3.83 2.27 11.53; Si43 1.83 5.51 13.96; Si45 3.74 2.17 13.95; Si46 3.22 4.08 15.31; Si48 5.74 1.09 14.50; Si54 1.83 0.95 14.51; H65 5.84 1.04 16.09; I72 1.79 3.25 17.23; I73 4.90 5.03 16.89; I75 6.34 0.70 18.01", "the saddle": "Si30 3.83 2.25 11.58; Si43 1.89 5.48 13.98; Si45 3.81 2.20 14.02; Si46 3.33 4.16 15.49; Si48 5.75 1.02 14.64; Si54 1.86 1.00 14.53; H65 5.86 0.40 15.99; I72 1.76 3.25 17.27; I73 3.97 6.20 16.95; I75 5.59 3.05 17.05", "the path's end": "Si30 3.85 2.22 11.42; Si43 1.84 5.55 14.18; Si45 3.81 2.16 13.75; Si46 2.87 4.95 16.45; Si48 5.74 1.07 14.49; Si54 1.88 1.11 14.54; H65 5.77 0.89 15.96; I72 1.32 3.62 17.88; I73 3.30 6.95 17.86; I75 4.97 3.70 16.86"}, "notes_on_the_results": {"doubts": ["A lower electronic state turned up at the path's end, and was relaxed there. The path itself was followed in a higher one.", "Another proposed path, which might be lower, came to nothing in DFT. The etchant had already reacted where the path began.", "One of the potential's lowest adsorbed complexes reacted as DFT relaxed it, by this step or another, so there may be a way with no barrier.", "In the saddle the total moment doesn't fit the number of electrons, since levels are partly filled over the k-points. That is no true spin state of one reacting site."]}, "run_times": ["r²SCAN+rVV10 relaxation, with the learned potential PET-MAD choosing the steps, 17 runs (72 to 75 atoms): 62 to 3,549 s each on 16 vCPUs (AMD EPYC, Intel Xeon).", "r²SCAN+rVV10 single point, with a search for lower electronic states, 20 runs (72 to 75 atoms): 47 to 358 s each on 16 vCPUs (AMD EPYC, AMD EPYC 9755, Intel Xeon).", "search for the lowest product with the learned potential PET-MAD and D3(BJ), 2 runs (74 to 75 atoms): 105 to 158 s each on 16 vCPUs (AMD EPYC, Intel Xeon).", "r²SCAN+rVV10 relaxation of a molecule in the DFT code, with the learned potential PET-MAD choosing the steps, 2 runs (1 to 2 atoms): 13 to 49 s each on 8 vCPUs (AMD EPYC).", "r²SCAN+rVV10 single point of a molecule in the DFT code, with a search for lower electronic states, 2 runs (1 to 2 atoms): 13 to 74 s each on 8 vCPUs (AMD EPYC).", "relaxations with the learned potential PET-MAD and D3(BJ) (74 atoms): 172 s on 8 vCPUs (AMD EPYC).", "search for the step's paths with the learned potential PET-MAD and D3(BJ) (75 atoms): 759 s on 16 vCPUs (AMD EPYC).", "starts for a second search with the learned potential PET-MAD and D3(BJ) (75 atoms): 281 s on 8 vCPUs (AMD EPYC).", "searches for saddles and their ends with a learned potential, and not DFT (75 atoms): 53 s on one shared H100.", "single points on a second search's paths with the learned potential PET-MAD and D3(BJ) (75 atoms): 26 s on 4 vCPUs (AMD EPYC).", "r²SCAN+rVV10 search for saddles and their ends in the DFT code, with the learned potential PET-MAD choosing the steps (75 atoms): 7,906 s on 16 vCPUs (Intel Xeon).", "first guesses at the step's saddles with the learned potential PET-MAD and D3(BJ) (75 atoms): 231 s on 16 vCPUs (AMD EPYC).", "relaxations with a learned potential, and not DFT (75 atoms): 24 s on one shared H100.", "checks of the proposed structures with the learned potential PET-MAD and D3(BJ) (75 atoms): 17 s on 8 vCPUs (Intel Xeon).", "rev-vdW-DF2 single point of a molecule in the DFT code, with a search for lower electronic states (1 atoms): 57 s on 8 vCPUs (AMD EPYC).", "RPBE single point of a molecule in the DFT code, with a search for lower electronic states (1 atoms): 26 s on 8 vCPUs (AMD EPYC).", "HSE06-D3(BJ) single point of a molecule in the DFT code, with a search for lower electronic states (1 atoms): 38 s on 8 vCPUs (AMD EPYC).", "rev-vdW-DF2 single point, with a search for lower electronic states (74 atoms): 55 s on 16 vCPUs (Intel Xeon).", "RPBE single point, with a search for lower electronic states (74 atoms): 45 s on 16 vCPUs (Intel Xeon).", "HSE06-D3(BJ) single point, with a search for lower electronic states (74 atoms): 24 s on one H100.", "rev-vdW-DF2 single points on 3 structures in the DFT code, with a search for lower electronic states, 2 runs (75 atoms): 304 to 361 s each on 16 vCPUs (AMD EPYC).", "RPBE single points on 3 structures in the DFT code, with a search for lower electronic states, 2 runs (75 atoms): 215 to 245 s each on 16 vCPUs (Intel Xeon).", "HSE06-D3(BJ) single points on 3 structures in the DFT code, with a search for lower electronic states, 2 runs (75 atoms): 55 to 56 s each on one H100.", "r²SCAN+rVV10 force constants by finite differences in the DFT code, 5 runs (74 to 75 atoms): 419 to 2,348 s each on 16 vCPUs (AMD EPYC, Intel Xeon).", "r²SCAN+rVV10 force constants by finite differences in the DFT code (1 atoms): 93 s on 8 vCPUs (AMD EPYC).", "search for open lines to the bond with the learned potential PET-MAD and D3(BJ) (75 atoms): 421 s on 16 vCPUs (AMD EPYC).", "r²SCAN+rVV10 search for a direct attack in the DFT code, with the learned potential PET-MAD choosing the steps, 5 runs (75 atoms): 802 to 3,829 s each on 16 vCPUs (AMD EPYC, Intel Xeon).", "search for an intact product with the learned potential PET-MAD and D3(BJ) (75 atoms): 336 s on 16 vCPUs (AMD EPYC).", "single points of a molecule or a capped cluster in HSE06-D3(BJ), ωB97M-V, r²SCAN+rVV10, in a triple-zeta basis, in the DFT code, 4 runs (1 to 21 atoms): 7 to 156 s each on 8 vCPUs (AMD EPYC, Intel Xeon).", "CCSD(T) of a molecule or a capped cluster in a triple-zeta basis, with MP2 in a quadruple-zeta one, in the DFT code, 3 runs (20 to 21 atoms): 179 to 925 s each on 32 vCPUs (AMD EPYC, Intel Xeon).", "CCSD(T) of a molecule or a capped cluster in a triple-zeta basis, with MP2 in a quadruple-zeta one, in the DFT code (1 atoms): 23 s on 8 vCPUs (Intel Xeon)."]}